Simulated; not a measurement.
{"formula": "FeTh2S5", "space_group": "C2/c", "property": "altermagnetism and spin splitting", "method": {"name": "r²SCAN", "program": "dft", "known_error": "Its classing of a given order agreed with a second analysis for all 137 antiferromagnets in our tests, and r²SCAN overstated the largest splitting by 40% in the one metal that we set against photoemission (Yang et al., arXiv:2405.12575)."}, "notes": ["In the calculated order, spins are opposed in all of the Fe–Fe pairs at 4.83 Å and in none at 6.45 Å. The real crystal's pattern can be another.", "A mean splitting is over a k-mesh with points where symmetry allows no splitting, which in our tests made it typically 5% too low, and can hide most of a small one.", "The remaining notes are on the crystal's structure and ground state.", "r²SCAN can choose the wrong magnetic order, or give one to a crystal that really has none."], "caution": "The crystal's structure or ground state is in some doubt; see the notes after the results.", "values": {"is_altermagnet": true, "largest_spin_moment_within_a_sphere_μB": 3.39, "wave_type": "d", "mean_splitting_in_the_top_1_eV_of_filled_states_eV": 0.064, "mean_splitting_in_the_bottom_1_eV_of_empty_states_eV": 0.04, "largest_splitting_in_those_filled_states_eV": 0.342, "is_clearly_below_other_sorts_of_order": true, "best_other_order_less_best_altermagnet_meV_per_magnetic_atom": 4.1}, "structure": {"cell": {"a": 15.027, "b": 6.45, "c": 7.192, "beta": 97.11}, "sites": [["Fe", "4c", 0.25, 0.25, 0], ["Th", "8f", 0.1066, 0.2221, 0.5776], ["S", "4e", 0, 0.0734, 0.25], ["S", "8f", 0.0914, 0.3729, 0.9331], ["S", "8f", 0.2211, 0.0733, 0.3103]], "relaxed_in": "r²SCAN", "starting_structure": "a calculated one from the Materials Project"}, "ground_state": {"method": "r²SCAN", "program": "dft", "energy_above_hull_meV_per_atom": 20, "magnetic_order": "antiferromagnetic"}, "notes_on_the_results": {"notes": ["It is an altermagnet, of d-wave type. No translation or inversion takes one spin's atoms to the other's, but a twofold rotation does. So the two spins' bands are split, with a sign that changes across two surfaces through Γ. Of the orders that were searched, the best that isn't an altermagnet lies 4.1 meV per Fe higher. That compares the best order of each sort on the structure and k-points of the search's rougher runs, and so leaves out what each gains by relaxing. The two oppose about the same shares of the near pairs of spins, so a list of orders by those shares may show them as one. An order that alternates from cell to cell is no altermagnet. For each of the 5 distinct ways to double the cell, the one that is most like this order was also run, with no atom moved from this order's own relaxed structure. The lowest of those, which alternates across the (100) planes, lies 4.3 meV per Fe higher. The energy that is given for the best other order counts the lowest of the doubled cells too.", "The splittings leave out spin–orbit coupling, and are between each band and the same band of the other spin at its k-point. The largest splitting found in the top 1 eV of the filled states is 0.34 eV, between −0.91 and −0.57 eV from the valence top, at the zone-boundary point k = (0.5, 0.5, 0). Bands are paired in order of energy, which understates a splitting where they cross. Here k is in the reciprocal axes of the conventional cell.", "The remaining notes are on the crystal's structure and ground state.", "Without a U, the gap in r²SCAN of a compound with moments on an open d shell can be several times too narrow."]}, "run_times": {"this_property": ["r²SCAN single point, 6 runs (spin-polarised): from 22 s (16 atoms, 72 k-points) to 60 s (32 atoms, 36 k-points) on 16 vCPUs (AMD EPYC), summing to 4.0 min."]}}